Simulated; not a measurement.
{"formula": "PdZn3", "space_group": "I4/mmm", "property": "optical response and colour of a metal", "method": {"name": "r²SCAN", "program": "dft", "known_error": "In our tests on 21 metals, its reflectance near 633 nm missed the measured one by 4 percentage points in the median, but by 19 to 28 in copper, TiN and AuAl₂, and in an earlier test by 38 in VN."}, "notes": ["The spectrum is that of independent particles, without local fields or spin–orbit coupling. The free electrons' damping isn't calculated, but taken as 0.1 eV. The transitions between bands are smeared by 0.1 eV, and their lifetimes, which would smooth peaks and dips, are left out.", "A reflectance is a flat surface's at normal incidence, and the colour is that of its mirror reflection in daylight. They and ε are means over polarisations. The film is free-standing and has that mean ε, and the sunlight is AM1.5G. The sphere is far smaller than the wavelength, and a value for a range is a mean over photon energy.", "The lowest plasmon is taken as the first energy at which ε₁ rises through zero with an ε₂ under 2, or under 5 if that zero is sharp. The strongest peak of energy loss can lie far higher. Over 8 eV ε₁ often grazes zero, so the plasmon can be many eV wide, and another zero could have counted. Its energy hasn't been tested against measurement."], "caution": "The crystal's structure or ground state is in some doubt; see the notes after the results.", "values": {"unscreened_plasma_energy_of_free_electrons_eV": 7.9, "least_unscreened_plasma_energy_over_polarisations_eV": 7.29, "polarisation_of_plasmon_and_onset": "across c", "lowest_plasmon_eV": 13.6, "interband_onset_eV": null, "reflectance_percent": {"450 nm": 56, "550 nm": 59, "633 nm": 60, "650 nm": 64}, "permittivity_at_633_nm": {"ε1": -6.4, "ε2": 9.7}, "interband_ε2": {"0.5 eV": 71, "0.75 eV": 23, "1 eV": 11, "1.25 eV": 6.4, "1.5 eV": 4.5, "2 eV": 9.9, "3 eV": 8.6, "5 eV": 7.2}, "plasmonic_quality_−ε1/ε2_at_633_nm": 0.66, "colour_CIELAB": {"L*": 81, "a*": -1, "b*": 3, "C*": 3}, "sunlight_absorbed_by_an_opaque_piece_percent": 24, "daylight_through_a_10_nm_film_percent": 33, "width_of_hyperbolic_range_eV": 0.0, "absorption_of_a_small_sphere_in_water_um2_per_um3": {"400 to 700 nm": 24, "700 to 1350 nm": 2.1}, "mean_interband_ε2_from_800_to_2500_nm": 17}, "structure": {"cell": {"a": 3.8, "c": 15.356}, "sites": [["Pd", "4e", 0, 0, 0.1235], ["Zn", "4c", 0, 0.5, 0], ["Zn", "4d", 0, 0.5, 0.25], ["Zn", "4e", 0, 0, 0.3746]], "relaxed_in": "r²SCAN", "starting_structure": "a calculated one from the Alexandria database"}, "ground_state": {"method": "r²SCAN", "program": "dft", "energy_above_hull_meV_per_atom": 19, "magnetic_order": "none"}, "notes_on_the_results": {"notes": ["The free electrons' plasma energy is 7.90 eV (8.2 across c and 7.3 along c). The plasmon is given for light polarised across c, where the crystal conducts best. With the transitions between bands, the lowest plasmon lies at 13.60 eV, where that polarisation's ε₁ rises through zero and ε₂, with the free electrons' part, is 1.3.", "Up to 8 eV, the mean ε₂ of the transitions between bands has a local peak of 12 at 2.2 eV. For light polarised across c, the ε₂ of the transitions between bands is already over 1 at 0.3 eV, the lowest energy that is looked at, so no onset is given. A clear window, in which it stays under 1 just above the plasmon, is looked for only where the plasmon lies under 5 eV.", "At 633 nm, depending on the polarisation, it reflects 63% across c and 54% along c, a contrast of 8 points by the unrounded values.", "The absorption of a small sphere of it in water has no strong, clear peak between 0.5 and 5 eV, but rises to 73 μm² per μm³ by 5 eV. The sphere's plasmon needs ε₁ near −3.5 and a small ε₂.", "The remaining notes are on the crystal's structure and ground state.", "The crystal lies 19 meV per atom above another structure of this formula, one from the Materials Project in space group I4/mmm too but with its atoms arranged differently."]}, "run_times": {"this_property": ["r²SCAN single point with independent-particle optics (8 atoms, 512 k-points, 101 bands, k·p interpolation between the k-points): 53 s on 4 vCPUs (AMD EPYC)."]}}